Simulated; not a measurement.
{"formula": "Y5RuRh4", "space_group": "P4/mmm", "property": "orbital make-up of the electronic states", "method": {"name": "r²SCAN, with Löwdin's projections of the states", "program": "our DFT code", "known_error": "In our tests on 61 crystals, our DFT code and VASP agreed within 0.05 eV on a centre and 1 point on a share nine times in ten, but another choice of orbitals often changes a share by 10 to 60% of itself, and typically moves a centre by 0.1 eV, or by 0.3 for an early metal's d and 0.7 for a metal's p."}, "notes": ["Our DFT code projects the states on free atoms' orbitals, made orthogonal by Löwdin's method, and our own script averages over energy, so counts and shares are approximate.", "A shell's centre is the mean energy of the middle 80% of its filled states, over all its element's atoms, and its marks are the means around their 10% and 90% points. Its count includes its share of the bonds, so a formally empty shell has one too.", "Energies are from the Fermi level, and states are counted down to −12 eV, or −17 for Y 4d. A shell may have gaps between its marks, so its centre is a mean and needn't be a level. Weight in a distant band can pull a mark far out, and the centre too.", "Densities of states are of both spins, and are converged to about 5%, except beside narrow peaks and in dips. Those at the Fermi level are averaged over about 0.1 eV, so beside a steep edge they take in its tail.", "The rest of the states lies in shells that aren't named, such as most elements' outer s, or in no orbital, as between the atoms. Most metals' empty p shells aren't projected on, so their neighbours' counts and shares take in part of that weight.", "The d shell of Y is wide enough to take in part of the neighbours' states, so its weight in the filled states and at the Fermi level can be too high."], "values": {"filled_shells": {"Y 4d": {"electrons_per_atom": 2.0, "centre_eV": -2.31, "lower_mark_eV": -3.6, "upper_mark_eV": -0.6}, "Ru 4d": {"electrons_per_atom": 7.5, "centre_eV": -1.53, "lower_mark_eV": -2.7, "upper_mark_eV": -0.7}, "Rh 4d": {"electrons_per_atom": 8.4, "centre_eV": -2.38, "lower_mark_eV": -3.4, "upper_mark_eV": -1.3}}, "states_at_the_fermi_level_per_eV_per_atom": 0.36, "mean_states_per_eV_per_atom_in_ranges_from_the_fermi_level": {"−1.5 to 0 eV": 0.79, "−0.3 to 0 eV": 0.39, "0 to 0.3 eV": 0.33, "0 to 1.5 eV": 0.52}, "shares_at_the_fermi_level_percent": {"Y 4d": 36, "Rh 4d": 33, "Ru 4d": 8, "the rest": 23}, "states_at_the_fermi_level_per_eV_per_atom_of_its_element": {"Y 4d": 0.27, "Ru 4d": 0.28, "Rh 4d": 0.3}}, "structure": {"cell": {"a": 3.415, "c": 17.021}, "sites": [["Y", "1a", 0, 0, 0], ["Y", "2g", 0, 0, 0.201], ["Y", "2g", 0, 0, 0.4022], ["Ru", "1d", 0.5, 0.5, 0.5], ["Rh", "2h", 0.5, 0.5, 0.1], ["Rh", "2h", 0.5, 0.5, 0.2986]], "relaxed_in": "r²SCAN", "starting_structure": "a calculated one from the Alexandria database"}, "ground_state": {"method": "r²SCAN", "program": "our DFT code", "energy_above_hull_meV_per_atom": 4, "magnetic_order": "none"}, "notes_on_the_results": {"notes": ["Within 1.5 eV of the Fermi level the density of states, per eV and atom and averaged over about 0.1 eV, is highest (1.26) at the lower end of that range. Within 1.5 eV of the Fermi level it is lowest (0.33) at +0.15 eV."]}, "run_times": {"this_property": ["Our DFT code, r²SCAN single point with density of states (10 atoms, 300 k-points, 1,444-point k-mesh for the density of states): 19 s on 16 vCPUs (AMD EPYC)."]}}